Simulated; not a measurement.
{"formula": "Si", "space_group": "Fd-3m", "property": "relaxed structure and ground state", "method": {"name": "MS2", "program": "VASP 6.6.1", "in_general": "The crystal is relaxed with density functional theory in VASP, a plane-wave PAW code, using MS2, a meta-GGA functional, with spin. DFT starts from a learned potential's guess (PET-MAD or PET-OMat) where that lies near the starting structure, and from the starting structure too where the guess goes far. A few collinear magnetic orders are tried wherever a moment survives, and the relaxation keeps the starting symmetry unless such an order lowers it. All this is at 0 K, for perfectly ordered crystals, without zero-point energy, spin–orbit coupling, a Hubbard U or long-range dispersion forces. VASP gives the energies, forces and stresses, and our own optimiser moves the atoms and the cell, with the stress corrected for the finite cutoff. In our tests, runs on one structure settled in states up to 0.17 eV per atom apart, and volumes were up to 8% too small."}, "structure": {"origin_choice": 2, "cell": {"a": 5.434}, "sites": [["Si", "8a", 0.125, 0.125, 0.125]], "relaxed_in": "MS2", "starting_structure": "a measured one from the Crystallography Open Database", "before_relaxation": {"space_group": "Fd-3m", "origin_choice": 2, "cell": {"a": 5.431}, "sites": [["Si", "8a", 0.125, 0.125, 0.125]]}}, "values": {"volume_Å3_per_atom": 20.05, "density_g_per_cm3": 2.33, "formation_energy_eV_per_atom": 0.0, "band_gap_eV": 1.05, "least_direct_gap_eV": 3.24, "magnetic_order": "none"}, "measured": ["Measured at an unlisted temperature: a = 5.431 Å (Nyman et al., Journal of the American Chemical Society, 2009; COD 4104917). The relaxed volume is 0.2% larger."], "notes_on_the_results": {"notes": ["Relaxed Si: space group Fd-3m, 2 atoms in the primitive cell, 20.05 Å³ per atom, 2.33 g/cm³", "Neighbours: Si has 4 Si at 2.35 Å [tetrahedron].", "Formation energy: 0.000 eV per atom, from Si (space group Fd-3m).", "Magnetism: no moments survive from a start with parallel spins.", "Band gap (MS2): 1.05 eV, indirect, from Γ to a point near k = (0.85, 0, 0). The least direct gap is 3.24 eV, at a point near k = (0.12, 0.06, 0). Here k is in the reciprocal axes of the conventional cell."]}, "run_times": {"this_calculation": ["VASP, MS2 single point, 2 runs (2 atoms): 7 s (5×5×5 k-mesh, spin-polarised, light settings) and 11 s (8×8×8 k-mesh) on 4 vCPUs (AMD EPYC).", "The learned potential PET-OMat, finite-difference Hessian to precondition DFT's relaxation (2 atoms): 13 s on 4 vCPUs (Intel Xeon).", "VASP, MS2 relaxation (2 atoms, 5×5×5 k-mesh, 3 steps): 15 s on 4 vCPUs (AMD EPYC).", "VASP, MS2 single point with band energies (2 atoms, 6×6×6 k-mesh, bands at 117 k-points): 29 s on 4 vCPUs (AMD EPYC).", "Together these used 5.0 vCPU-minutes."]}}